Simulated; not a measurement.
{"formula": "Cs2SrV4O12", "space_group": "P4/mmm", "property": "relaxed structure and formation energy", "method": {"name": "r²SCAN", "program": "dft", "known_error": "On oxides and halides in our tests, it missed measured formation enthalpies by 0.07 eV per atom and volumes by 1% on average. Its competing phases and elements may have used any of our builds. Put on one zero, their energies agreed within 0.13 meV per atom in nine of ten, but about one magnetic run in fifty ended in another state."}, "notes": ["A learned potential took the relaxation's first steps, and DFT finished it. No distortion of lower symmetry was looked for, except any that an order of spins or orbitals brings, so the crystal may be unstable against one.", "The hull is built from a list of measured and predicted phases of these elements, in the same method. Most of those were relaxed by a learned potential and then loosely by DFT, which in a few left the potential's cell as it was.", "In our tests the cohesive energies of 22 transition metals missed by 0.4 eV per atom on average, and a compound carries its elements' errors in proportion.", "A label such as O1 counts that element's sites, in the structure's order.", "The formation energy is relative to bcc Cs, fcc Sr (ferromagnetic in r²SCAN, unlike the real metal; the moments lower that metal by about 8 meV per Sr atom), bcc V and O₂ molecules.", "Our list of phases has no other structure of this formula, so none was compared.", "In a chromate or an alkali metal's vanadate, the gap in r²SCAN can be too wide, as four were by 15 to 23% in our tests."], "structure": {"cell": {"a": 7.922, "c": 5.612}, "sites": [["Cs", "2e", 0, 0.5, 0.5], ["Sr", "1b", 0, 0, 0.5], ["V", "4j", 0.2773, 0.2773, 0], ["O", "4n", 0.2371, 0.5, 0], ["O", "8r", 0.1938, 0.1938, 0.2402]], "relaxed_in": "r²SCAN", "before_relaxation": {"source": "a measured one from the Crystallography Open Database", "space_group": "P4/mmm", "cell": {"a": 7.918, "c": 5.578}, "sites": [["Cs", "2e", 0, 0.5, 0.5], ["Sr", "1b", 0, 0, 0.5], ["V", "4j", 0.2805, 0.2805, 0], ["O", "4n", 0.236, 0.5, 0], ["O", "8r", 0.1937, 0.1937, 0.2405]]}}, "values": {"formation_energy_eV_per_atom": -2.698, "energy_above_hull_meV_per_atom": 0, "cohesive_energy_eV_per_atom": 5.64, "band_gap_eV": 3.03, "gap_is_direct": true, "least_direct_gap_eV": 3.03, "density_g_per_cm3": 3.53, "volume_Å3_per_atom": 18.54, "magnetic_order": "none", "dimensions_of_bonding": 3, "is_polar": false, "nearest_neighbours_Å": {"V–O": 1.64, "Sr–O": 2.62, "Cs–O": 3.22}, "neighbours": {"Cs": "12 O (8 at 3.22 and 4 at 3.38 Å)", "Sr": "8 O at 2.62 Å [SrO₈ cube]", "V": "4 O (2 at 1.64 and 2 at 1.79 Å) [VO₄ tetrahedron]", "O1": "2 V at 1.79 Å (160° apart) and 2 Cs at 3.38 Å", "O2": "1 V at 1.64 Å, 1 Sr at 2.62 Å and 2 Cs at 3.22 Å"}, "shortest_distances_of_other_pairs_Å": {"V–V": 3.53, "Cs–Sr": 3.96, "Cs–V": 3.98}, "lowest_mixture_of_other_formulas": [{"formula": "Cs3V5O14", "space_group": "P31m", "share_of_atoms": 0.579, "formation_energy_eV_per_atom": -2.556, "structure_is_by_analogy": true}, {"formula": "Sr2V2O7", "space_group": "P-1", "share_of_atoms": 0.289, "formation_energy_eV_per_atom": -3.033, "structure_is_from": "the Materials Project"}, {"formula": "CsVO3", "space_group": "Pbcm", "share_of_atoms": 0.132, "formation_energy_eV_per_atom": -2.556, "structure_is_from": "the Materials Project"}], "energy_above_that_mixture_meV_per_atom": -3}, "measured": ["Measured at an unlisted temperature: a = 7.918 Å and c = 5.578 Å (Zhurnal Neorganicheskoi Khimii 48, 2074, 2003; COD 1540003). The relaxed volume is 0.7% larger. In the measured cell, the relaxed fractional coordinates put every atom within 0.04 Å of its measured place.", "Measured: volume 18.41 Å³/atom (diffraction)."], "notes_on_the_results": {"notes": ["Through its 8 O, Sr shares corners with 8 V. Through its 4 O, V shares corners with 2 Sr and 2 V (V–O–V 160°). That count leaves out Cs.", "The relaxed crystal is itself among the listed phases, one from the Materials Project, and the Materials Project or the COD lists a sample in its space group.", "No moments survive from a start with parallel spins.", "The band gap is direct, at M."]}, "run_times": {"relaxation_and_ground_state": ["r²SCAN single point, 2 runs (19 atoms): 14 s (24 k-points, spin-polarised) and 18 s (175 k-points) on 4 vCPUs (AMD EPYC).", "r²SCAN relaxation (19 atoms, 24 k-points, 7 steps): 20 s on 4 vCPUs (AMD EPYC).", "r²SCAN single point with band energies (19 atoms, 24 k-points, bands at 39 k-points): 9 s on 16 vCPUs (AMD EPYC).", "r²SCAN single point with band energies (19 atoms, 24 k-points, bands at 3 k-points): 10 s on 4 vCPUs (AMD EPYC).", "Together these used 6.5 vCPU-minutes."]}}